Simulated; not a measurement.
{"formula": "Fr2NiPo2", "space_group": "Immm", "property": "orbital make-up of the electronic states", "method": {"name": "r²SCAN+rVV10, with Löwdin's projections of the states", "program": "our DFT code", "known_error": "In our tests on 61 crystals, our DFT code and VASP agreed within 0.05 eV on a centre and 1 point on a share nine times in ten, but another choice of orbitals often changes a share by 10 to 60% of itself, and typically moves a centre by 0.1 eV, or by 0.3 for an early metal's d and 0.7 for a metal's p."}, "notes": ["Our DFT code projects the states on free atoms' orbitals, made orthogonal by Löwdin's method, and our own script averages over energy, so counts and shares are approximate.", "A shell's centre is the mean energy of the middle 80% of its filled states, over all its element's atoms, and its marks are the means around their 10% and 90% points. Its count includes its share of the bonds, so a formally empty shell has one too.", "Energies are from the valence-band top, and states are counted down to −12 eV, or −17 for Po 6p. A shell may have gaps between its marks, so its centre is a mean and needn't be a level. Weight in a distant band can pull a mark far out, and the centre too.", "The shares of the highest filled and the lowest empty state are means over any states that are degenerate with them. Those within 0.3 eV can differ, since a flatter band nearby can outweigh that state.", "The rest of the states lies in shells that aren't named, such as most elements' outer s, or in no orbital, as between the atoms. Most metals' empty p shells aren't projected on, so their neighbours' counts and shares take in part of that weight.", "These states are calculated without spin–orbit coupling, which would split Po 6p, and could mix or swap the make-up of the band edges.", "The remaining notes are on the crystal's structure and ground state.", "Nearly all the compounds of Fr and Po from which the hull is built are copies of like elements' compounds, so a missing competing phase is likelier than usual.", "The ground state's two gaps alone don't show whether spin–orbit coupling has inverted the bands.", "Without spin–orbit coupling, the gap in r²SCAN+rVV10 of a compound of Pb, Bi or Po can be far wider than the real one, as it is in PbTe and Bi₂Te₃.", "With spin–orbit coupling a gap in r²SCAN+rVV10 is usually too narrow, unless the bands are inverted, so it needn't be nearer the real one than the gap without."], "values": {"filled_shells": {"Ni 3d": {"electrons_per_atom": 8.9, "centre_eV": -1.03, "lower_mark_eV": -2.5, "upper_mark_eV": -0.3}, "Po 6p": {"electrons_per_atom": 4.8, "centre_eV": -2.28, "lower_mark_eV": -4.2, "upper_mark_eV": -0.6}}, "shares_within_0.3_eV_of_the_valence_band_top_percent": {"Ni 3d": 70, "Po 6p": 25, "the rest": 5}, "shares_within_0.3_eV_of_the_conduction_band_bottom_percent": {"Po 6p": 41, "Ni 3d": 40, "the rest": 19}, "shares_of_the_highest_filled_state_percent": {"Ni 3d": 62, "Po 6p": 35, "the rest": 3}, "shares_of_the_lowest_empty_state_percent": {"Ni 3d": 44, "Po 6p": 33, "the rest": 23}}, "structure": {"cell": {"a": 4.008, "b": 8.609, "c": 11.66}, "sites": [["Fr", "4i", 0, 0, 0.3026], ["Ni", "2b", 0, 0.5, 0.5], ["Po", "4g", 0, 0.2, 0]], "relaxed_in": "r²SCAN+rVV10", "starting_structure": "a guess, made by putting other elements into a structure that learned potentials had estimated from like compounds, and scaling its cell"}, "ground_state": {"method": "r²SCAN+rVV10", "program": "our DFT code", "energy_above_hull_meV_per_atom": 139, "magnetic_order": "none"}, "run_times": {"this_property": ["Our DFT code, r²SCAN+rVV10 single point with density of states (5 atoms, 8×8×8 k-mesh, 15×15×15 k-mesh for the density of states): 66 s on 16 vCPUs (Intel Xeon)."]}}